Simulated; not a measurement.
{"formula": "Ca2GeSiN4", "space_group": "I-4", "property": "piezoelectric response", "method": {"name": "r²SCAN, from the Berry phases and stresses of strained cells, the Born charges and the vibrations at Γ, at 0 K", "program": "dft", "known_error": "In our tests of r²SCAN on three crystals like wurtzite, d₃₃ was 2 to 20% from the measured one, and a soft crystal's coefficients, or those whose electrons' and atoms' parts largely cancel, can be much further off."}, "notes": ["The coefficients are the independent ones of one domain, in Voigt's notation, with x along a and y in the plane of a and b. e is for a held strain, and d for a free crystal. Both change sign in the inverted crystal.", "The remaining notes are on the crystal's structure and ground state.", "The gap in r²SCAN is typically 20 to 30% too narrow, by our tests."], "caution": "The crystal's structure or ground state is in some doubt; see the notes after the results.", "structure": {"cell": {"a": 5.327, "c": 7.068}, "sites": [["Ca", "2a", 0, 0, 0], ["Ca", "2c", 0, 0.5, 0.25], ["Ge", "2b", 0, 0, 0.5], ["Si", "2d", 0, 0.5, 0.75], ["N", "8g", 0.1591, 0.2599, 0.6295]], "relaxed_in": "r²SCAN", "starting_structure": "a calculated one from the Open Quantum Materials Database"}, "values": {"largest_longitudinal_e_C_per_m2": 1.59, "largest_longitudinal_d_pC_per_N": 18.8, "largest_shear_d_pC_per_N": 87.3, "size_of_hydrostatic_d_pC_per_N": 0.0, "largest_longitudinal_g_mV_m_per_N": 103, "largest_thickness_coupling_k2_percent": 7.4, "largest_shear_thickness_coupling_k2_percent": 27.7, "largest_clamped_film_e31f_C_per_m2": 3.38, "largest_harvesting_figure_GPa": 66.6, "e_C_per_m2": {"e14": 0.55, "e15": 0.09, "e31": 0.13, "e36": 3.04}, "d_pC_per_N": {"d14": 5.2, "d15": 0.9, "d31": 0.5, "d36": 87.3}, "elastic_constants_GPa": {"C11": 334, "C12": 73.3, "C13": 105, "C33": 128, "C44": 104, "C66": 34.8, "C16": -0.1}}, "ground_state": {"method": "r²SCAN", "program": "dft", "energy_above_hull_meV_per_atom": 16, "magnetic_order": "none"}, "notes_on_the_results": {"notes": ["The longitudinal e is largest in size along (x, y, z) = (0.60, 0.56, 0.58), at +1.59 C/m². Of that, −0.50 comes from the electrons with the atoms held, and +2.09 from the atoms' shifts.", "A plate's most nearly longitudinal thickness vibration has a coupling k² of up to 7.4%, with the plate's normal along (x, y, z) = (0.58, 0.56, 0.59). Along it, the static permittivity with the cell held is 14.7, and the stiffness against stretching is 259 GPa. A shear thickness vibration's k² is up to 27.7%, with the normal along (x, y, z) = (0.84, 0.00, 0.55). Its motion is along (x, y, z) = (−0.01, 1.00, 0.02), with an e of 1.64 C/m² in size and a stiffness at zero field of 55.7 GPa. The static permittivity along that normal is 14.3.", "In a film that its substrate holds in the plane, the transverse coefficient e₃₁,f, which is the charge on its faces for a stretch in the plane, is up to 3.38 C/m² in size, with the film's normal along (x, y, z) = (0.49, 0.49, 0.72). With that normal, e₃₁,f is −3.38 C/m² for a stretch along (x, y, z) = (−0.71, 0.71, 0.00), against +0.02 for one across that. Of the −3.38, +0.61 comes from the electrons with the atoms held, and −3.99 from the atoms' shifts, to which the vibration at 147 cm⁻¹ (67% Ca, 17% N and 13% Ge, by kinetic energy) gives −2.43. The harvesting figure e₃₁,f²/ε is up to 66.6 GPa, with the normal along (x, y, z) = (0.56, 0.50, 0.66), where e₃₁,f is 3.32 C/m² in size and the film's relative permittivity is 18.6.", "In size, the largest longitudinal d is 18.8 pC/N, along (x, y, z) = (0.58, 0.58, 0.58). The largest voltage coefficient g of a plate with electrodes on its faces, which is d over the free crystal's permittivity, both along its normal, is 103 mV m/N, along (x, y, z) = (0.65, 0.65, 0.38). The largest shear coefficient of any cut is 87.3 pC/N in size, with the field along c, and the shear in the plane normal to the field. The crystal isn't polar, so an equal pressure on all sides gives no polarisation.", "The remaining notes are on the crystal's structure and ground state.", "The crystal lies 16 meV per atom above another structure of this formula, one from our own calculations in space group Pc."]}, "run_times": {"this_property": ["r²SCAN DFPT Γ-point phonons, permittivity and Born charges with their ground state (8 atoms, 108 k-points, further k-points of its own for the field's response): 13 s on 16 vCPUs (AMD EPYC).", "r²SCAN single point with Berry-phase polarisation, 5 runs (8 atoms, 5×5×5 k-mesh): 9 to 14 s each on 4 vCPUs (AMD EPYC), summing to 58 s.", "Together these used 7.3 vCPU-minutes."]}}